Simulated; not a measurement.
{"formula": "NaCu2SnF8", "space_group": "Cmmm", "property": "Mössbauer parameters", "of": {"nucleus": "119Sn"}, "method": {"name": "r²SCAN", "program": "dft", "known_error": "In our tests its isomer shifts missed 27 measured ones by 0.12 mm/s on average, and its splittings were typically a quarter off, and too large for tin(II)."}, "notes": ["The parameters are for atoms at rest. Velocities are for the γ ray of 23.87 keV. They are calculated without the U, on the structure and in the magnetic order that r²SCAN+U gave. The splitting has the sign of eQVzz, for the excited level's tabulated quadrupole moment Q of −132 mb (Stone, IAEA, INDC(NDS)-0833, 2021).", "The hyperfine field rests on the calculated magnetic order, leaves out its orbital and dipolar parts, and isn't given as a value. At Sb in Pd₂MnSb it was 15% too large (Phys. Rev. C 13, OSTI 7362589).", "The isomer shift is against CaSnO₃ or SnO₂, from the density at the nucleus by a straight line that is fitted to the measured shifts of 27 sites. How well it ranks similar crystals hasn't been tested.", "Spin–orbit coupling is left out, which can move the gradients at and beside Sn. In our tests it moved some heavy elements' by next to nothing, and Bi's in Bi₂Se₃ by over half.", "The gradients are those of the magnetic state, whose order, uneven filling of the orbitals or slight distortion can give a site a gradient or an asymmetry that the structure's symmetry forbids.", "The remaining notes are on the crystal's structure and ground state.", "r²SCAN+U can choose the wrong magnetic order, or give one to a crystal that really has none."], "caution": "The crystal's structure or ground state is in some doubt; see the notes after the results.", "values": {"sites": {"Sn": {"isomer_shift_mm_per_s": -0.13, "quadrupole_splitting_mm_per_s": -0.8, "Vzz_1e21_V_per_m2": 9.6, "asymmetry": 0.23, "Vzz_axis": "along a (towards a neighbouring F)", "contact_hyperfine_field_T": null}}}, "structure": {"cell": {"a": 6.753, "b": 7.211, "c": 6.533}, "sites": [["Na", "2a", 0, 0, 0], ["Cu", "4l", 0, 0.5, 0.2365], ["Sn", "2d", 0, 0, 0.5], ["F", "4g", 0.3162, 0, 0], ["F", "4h", 0.3015, 0, 0.5], ["F", "8n", 0, 0.1883, 0.284]], "relaxed_in": "r²SCAN+U (U = 3 eV on Cu)", "starting_structure": "a calculated one from the Alexandria database"}, "ground_state": {"method": "r²SCAN+U", "program": "dft", "energy_above_hull_meV_per_atom": 86, "magnetic_order": "ferromagnetic", "kind_of_order_is_decided_in_this_method": false}, "notes_on_the_results": {"notes": ["At Sn the calculation gives a contact hyperfine field of −11.6 T, counted as positive along the crystal's net spin moment.", "By Löwdin's projections, Sn's valence shell holds 0.74 s and 1.21 p electrons, of which the p orbital along the axis of Vzz holds 0.40 electrons, and the two across it 0.41 each on average. These counts move charge from anions to cations, so they compare only between sites with like neighbours, and to about 0.03 electron. In our tests an imbalance of under 0.2 electron followed the gradient poorly. In a few test crystals an s electron was worth about +3.6 mm/s of shift, and a p electron −0.4.", "The remaining notes are on the crystal's structure and ground state.", "The lowest calculated mixture of competing phases rests on the fitted energy of Cu, with which that metal's compounds are usually off by 0.1 eV for each of its atoms, and seldom by over 0.3. Alloys and other metal-rich compounds of Cu are left out in r²SCAN+U, and one of them might lower the mixture.", "The magnetic order is undecided, since the lowest states are too close to rank with confidence.", "The electrons with a U may settle in several states, and this is the lowest that a search found in this cell.", "The ground state's Fermi level lies about 0.1 eV above a gap of about 1.5 eV, with 1 electron between them for every 12 atoms, and about 0.3 eV below a gap of about 0.6 eV, with 1 hole between them for every 12 atoms.", "The crystal comes out as a metal with its U, which suits insulators: a U favours moments, and an order of charges or orbitals that would open a gap can be missed."]}, "run_times": {"this_property": ["r²SCAN single point (12 atoms, 72 k-points, spin-polarised): 29 s on 4 vCPUs (Intel Xeon).", "r²SCAN single point, 2 runs (12 atoms, 576 k-points, spin-polarised): 34 to 37 s each on 16 vCPUs (Intel Xeon).", "r²SCAN single point with electric field gradients, 2 runs (12 atoms, spin-polarised): 32 s (576 k-points) and 65 s (1,200 k-points) on 16 vCPUs (Intel Xeon).", "Together these used 47 vCPU-minutes."]}}